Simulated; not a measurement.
{"formula": "KYZnSe3", "space_group": "Cmcm", "property": "relaxed structure and formation energy", "method": {"name": "r²SCAN+rVV10", "program": "dft"}, "notes": ["A learned potential took the relaxation's first steps, and DFT finished it. No distortion of lower symmetry was looked for, except any that an order of spins or orbitals brings, so the crystal may be unstable against one.", "The hull is built from a list of measured and predicted phases of these elements, in the same method. Most of those were relaxed by a learned potential and then loosely by DFT, which in a few left the potential's cell as it was.", "In our tests the cohesive energies of 22 transition metals missed by 0.4 eV per atom on average, and a compound carries its elements' errors in proportion.", "A label such as Se1 counts that element's sites, in the structure's order.", "The formation energy is relative to bcc K, hcp Y (ferromagnetic in r²SCAN+rVV10, unlike the real metal; the moments lower that metal by about 40 meV per Y atom), hcp Zn and trigonal Se.", "Our list of phases has no other structure of this formula, so none was compared.", "The gap in r²SCAN+rVV10 is typically 20 to 30% too narrow, by our tests."], "values": {"formation_energy_eV_per_atom": -1.63, "energy_above_hull_meV_per_atom": 19, "cohesive_energy_eV_per_atom": 4.14, "band_gap_eV": 2.51, "gap_is_direct": false, "least_direct_gap_eV": 2.56, "density_g_per_cm3": 4.45, "volume_Å3_per_atom": 26.75, "magnetic_order": "none", "dimensions_of_bonding": 3, "is_polar": false, "nearest_neighbours_Å": {"Zn–Se": 2.42, "Y–Se": 2.86, "K–Se": 3.31}, "neighbours": {"K": "8 Se (2 at 3.31, 4 at 3.39 and 2 at 3.80 Å) and 2 Zn at 3.72 Å", "Y": "6 Se (4 at 2.86 and 2 at 2.88 Å) [YSe₆ octahedron]", "Zn": "4 Se (2 at 2.42 and 2 at 2.54 Å) [ZnSe₄ tetrahedron, angles 108 to 114°]", "Se1": "2 Zn at 2.54 Å (108° apart), 2 Y at 2.88 Å and 2 K at 3.31 Å", "Se2": "1 Zn at 2.42 Å, 2 Y at 2.86 Å and 3 K (2 at 3.39 and 1 at 3.80 Å)"}, "shortest_distances_of_other_pairs_Å": {"Y–Zn": 3.45}, "lowest_mixture_of_other_formulas": [{"formula": "KYSe2", "space_group": "R-3m", "share_of_atoms": 0.667, "formation_energy_eV_per_atom": -2.06, "structure_is_by_analogy": true}, {"formula": "ZnSe", "space_group": "F-43m", "share_of_atoms": 0.333, "formation_energy_eV_per_atom": -0.828, "structure_is_from": "the Materials Project"}], "energy_above_that_mixture_meV_per_atom": 19}, "structure": {"cell": {"a": 4.098, "b": 14.406, "c": 10.875}, "sites": [["K", "4c", 0, 0.2536, 0.25], ["Y", "4a", 0, 0, 0], ["Zn", "4c", 0, 0.5381, 0.25], ["Se", "4c", 0, 0.9339, 0.25], ["Se", "8f", 0, 0.3703, 0.5633]], "relaxed_in": "r²SCAN+rVV10", "before_relaxation": {"source": "a calculated one from the Alexandria database", "space_group": "Cmcm", "cell": {"a": 4.137, "b": 14.971, "c": 11.006}, "sites": [["K", "4c", 0, 0.2508, 0.25], ["Y", "4a", 0, 0, 0], ["Zn", "4c", 0, 0.5345, 0.25], ["Se", "4c", 0, 0.933, 0.25], ["Se", "8f", 0, 0.375, 0.5642]]}}, "notes_on_the_results": {"notes": ["Through its 6 Se, Y shares edges with 2 Y and 4 Zn, and corners with 2 Y (Y–Se–Y 141°). Through its 4 Se, Zn shares edges with 4 Y, and corners with 2 Zn (Zn–Se–Zn 108°). That count leaves out K.", "No moments survive from a start with parallel spins.", "The band gap is indirect, from Γ to the zone-boundary point k = (0, 1, 0). The least direct gap lies at Γ. Here k is in the reciprocal axes of the conventional cell."], "on_the_method": {"known_error": "On compounds with a large volume per atom in our tests, it missed measured formation enthalpies by 0.06 eV per atom and volumes by 1.7% on average. Its competing phases and elements may have used any of our builds. Put on one zero, their energies agreed within 0.13 meV per atom in nine of ten, but about one magnetic run in fifty ended in another state."}}, "run_times": {"relaxation_and_ground_state": ["The learned potential PET-MAD, first guess at the structure, which DFT may not use (12 atoms): 12 s on 4 vCPUs (Intel Xeon).", "r²SCAN+rVV10 single point, 2 runs (12 atoms): 13 s (48 k-points, spin-polarised) and 20 s (144 k-points) on 4 vCPUs.", "r²SCAN+rVV10 relaxation (12 atoms, 48 k-points, 7 steps): 13 s on 16 vCPUs (Intel Xeon).", "r²SCAN+rVV10 single point with band energies (12 atoms, 48 k-points, bands at 52 k-points): 20 s on 16 vCPUs (Intel Xeon).", "r²SCAN+rVV10 single point with band energies (12 atoms, 48 k-points, bands at 8 k-points): 13 s on 4 vCPUs (Intel Xeon).", "Together these used 13 vCPU-minutes."]}}